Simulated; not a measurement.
{"formula": "Bi2Ir2O7", "space_group": "Fd-3m", "property": "electric field gradients and quadrupole couplings", "method": {"name": "r²SCAN", "program": "dft", "known_error": "These runs use's own PAW data, which differ from the ground state's."}, "notes": ["Spin–orbit coupling is left out, which can move the gradients at and beside Bi and Ir. In our tests it moved some heavy elements' by next to nothing, and Bi's in Bi₂Se₃ by over half."], "caution": "Some of these results are doubtful; see the notes after them.", "structure": {"origin_choice": 2, "cell": {"a": 10.334}, "sites": [["Bi", "16c", 0, 0, 0], ["Ir", "16d", 0.5, 0.5, 0.5], ["O", "8a", 0.125, 0.125, 0.125], ["O", "48f", 0.4191, 0.125, 0.125]], "relaxed_in": "r²SCAN", "starting_structure": "a calculated one from the Materials Project"}, "values": {"sites": {"Bi": {"Vzz_1e21_V_per_m2": -7.29, "asymmetry": 0.0, "Vzz_axis": "along ⟨111⟩ (towards a neighbouring O)", "isotope": "209Bi", "quadrupole_coupling_size_MHz": 74.4, "highest_NQR_line_MHz": 12.4}, "Ir": {"Vzz_1e21_V_per_m2": -13.5, "asymmetry": 0.0, "isotope": "191Ir", "quadrupole_coupling_size_MHz": 266, "highest_NQR_line_MHz": 133}, "O1": {"Vzz_1e21_V_per_m2": 0.0}, "O2": {"Vzz_1e21_V_per_m2": 6.0, "asymmetry": 0.51, "isotope": "17O", "quadrupole_coupling_size_MHz": 3.72, "highest_NQR_line_MHz": 1.07}}}, "ground_state": {"method": "r²SCAN", "program": "dft", "energy_above_hull_meV_per_atom": 0, "magnetic_order": "none"}, "notes_on_the_results": {"notes": ["The gradients are for atoms at rest. Vzz is the tensor's principal value of largest size. A coupling is the size of eQVzz/h, for the isotope's tabulated quadrupole moment Q (Stone, IAEA, INDC(NDS)-0833, 2021, and for Bi arXiv:2503.19488). A site's number counts its element's sites in the structure's order.", "Among the atoms of Bi, Vzz lies along 4 different directions.", "By Löwdin's projections in the DFT code, Bi's p orbital along the axis of Vzz holds 0.52 electrons, and the two across it 0.56 each on average. These counts move charge from anions to cations, so they compare only between sites with like neighbours, and to about 0.03 electron. In our tests an imbalance of under 0.2 electron followed the gradient poorly.", "The gradient at Ir is less sure than the known error says.", "At Ir and O2, a coarser mesh of k-points may change the gradient by up to a quarter, or by 0.04 × 10²¹ V/m² where it is small."]}, "run_times": {"this_property": ["r²SCAN single point with electric field gradients (22 atoms, 9×9×9 k-mesh): 36 s on 4 vCPUs (Intel Xeon).", "r²SCAN single point with electric field gradients on a coarser k-mesh as a check (22 atoms, 7×7×7 k-mesh): 15 s on 4 vCPUs (Intel Xeon).", "r²SCAN single point (22 atoms, 7×7×7 k-mesh): 22 s on 4 vCPUs (AMD EPYC).", "Together these used 4.9 vCPU-minutes."]}}